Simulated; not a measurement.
{"formula": "Cs2NbBr5Cl", "space_group": "I4mm", "property": "orbital make-up of the electronic states", "method": {"name": "r²SCAN+rVV10, with Löwdin's projections of the states", "program": "our DFT code", "known_error": "In our tests on 61 crystals, our DFT code and VASP agreed within 0.05 eV on a centre and 1 point on a share nine times in ten, but another choice of orbitals often changes a share by 10 to 60% of itself, and typically moves a centre by 0.1 eV, or by 0.3 for an early metal's d and 0.7 for a metal's p."}, "notes": ["Our DFT code projects the states on free atoms' orbitals, made orthogonal by Löwdin's method, and our own script averages over energy, so counts and shares are approximate.", "A shell's centre is the mean energy of the middle 80% of its filled states, over all its element's atoms, and its marks are the means around their 10% and 90% points. Its count includes its share of the bonds, so a formally empty shell has one too.", "Energies are from the valence-band top, and states are counted down to −17 eV. A shell may have gaps between its marks, so its centre is a mean and needn't be a level. Weight in a distant band can pull a mark far out, and the centre too.", "The shares of the highest filled and the lowest empty state are means over any states that are degenerate with them. Those within 0.3 eV can differ, since a flatter band nearby can outweigh that state.", "The rest of the states lies in shells that aren't named, such as most elements' outer s, or in no orbital, as between the atoms. Most metals' empty p shells aren't projected on, so their neighbours' counts and shares take in part of that weight.", "The empty d shell of Cs isn't projected on, so the other atoms' shares take in part of that weight.", "These states are calculated without spin–orbit coupling, which would split Br 4p and Cs 5p.", "The remaining notes are on the crystal's structure and ground state.", "Without a U, the gap in r²SCAN+rVV10 of a compound with moments on an open d shell can be several times too narrow.", "r²SCAN+rVV10 can choose the wrong magnetic order, or give one to a crystal that really has none."], "values": {"filled_shells": {"Cs 5p": {"electrons_per_atom": 6.0, "centre_eV": -8.08, "lower_mark_eV": -8.2, "upper_mark_eV": -7.9}, "Nb 4d": {"electrons_per_atom": 3.6, "centre_eV": null, "lower_mark_eV": null, "upper_mark_eV": -0.1}, "Br 4p": {"electrons_per_atom": 5.4, "centre_eV": -2.97, "lower_mark_eV": -4.4, "upper_mark_eV": -1.9}, "Cl 3p": {"electrons_per_atom": 5.4, "centre_eV": -4.02, "lower_mark_eV": -5.2, "upper_mark_eV": -2.5}}, "shares_within_0.3_eV_of_the_valence_band_top_percent": {"Nb 4d": 67, "Br 4p": 29, "the rest": 4}, "shares_within_0.3_eV_of_the_conduction_band_bottom_percent": {"Nb 4d": 73, "Br 4p": 16, "Cl 3p": 7, "the rest": 4}, "shares_of_the_highest_filled_state_percent": {"Nb 4d": 65, "Br 4p": 33, "the rest": 2}, "shares_of_the_lowest_empty_state_percent": {"Nb 4d": 75, "Br 4p": 12, "Cl 3p": 6, "the rest": 6}}, "structure": {"cell": {"a": 7.674, "c": 10.243}, "sites": [["Cs", "4b", 0, 0.5, 0], ["Nb", "2a", 0, 0, 0.2481], ["Br", "2a", 0, 0, 0.4971], ["Br", "8c", 0.2402, 0.2402, 0.2501], ["Cl", "2a", 0, 0, 0.0158]], "relaxed_in": "r²SCAN+rVV10", "starting_structure": "a calculated one from the Alexandria database"}, "ground_state": {"method": "r²SCAN+rVV10", "program": "our DFT code", "energy_above_hull_meV_per_atom": 0, "magnetic_order": "antiferromagnetic"}, "notes_on_the_results": {"notes": ["Part of Nb 4d lies far down, among the s bands, which pull its lower mark down to −9.7 eV, and can pull its centre too, which comes out at −3.72 eV, so neither is given as a value.", "The highest energy at which Cs 5p holds most of the states is −7.97 eV, and the next band begins 2.45 eV above that."]}, "run_times": {"this_property": ["Our DFT code, r²SCAN+rVV10 single point with density of states (18 atoms, 48 k-points, 320-point k-mesh for the density of states, spin-polarised): 2.4 min on 16 vCPUs (Intel Xeon)."]}}